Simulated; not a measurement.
{"formula": "Ba5Ru2O9(O2)", "space_group": "C2/c", "property": "magnetic ground state among collinear orders", "method": {"name": "r²SCAN", "program": "dft", "known_error": "On insulators without a U in our tests, it told rightly whether a magnet has a net moment or is an antiferromagnet in 124 of 135, missed measured ordered moments by 0.4 μB on average, and gave an order to 9 of 22 that really have none. Its competing phases and elements may have used any of our builds. Put on one zero, their energies agreed within 0.13 meV per atom in nine of ten, but about one magnetic run in fifty ended in another state."}, "notes": ["The moments are spins alone, and a site's is that within a sphere whose radius is about 0.4 of its atom's shortest bond. That holds only a third to three quarters of a 4d or 5d ion's spin.", "A label such as O2 counts that element's sites, in the structure's order."], "caution": "Some of these results are doubtful; see the notes after them.", "structure": {"cell": {"a": 5.981, "b": 10.311, "c": 18.094, "beta": 91}, "sites": [["Ba", "4e", 0, 0.1645, 0.25], ["Ba", "8f", 0.001, 0.4995, 0.1387], ["Ba", "8f", 0.0061, 0.165, 0.4833], ["Ru", "8f", 0.0051, 0.1677, 0.6739], ["O", "4e", 0, 0.6837, 0.25], ["O", "8f", 0.0091, 0.011, 0.6206], ["O", "8f", 0.1073, 0.4637, 0.5001], ["O", "8f", 0.2209, 0.2435, 0.8872], ["O", "8f", 0.2214, 0.0955, 0.7526], ["O", "8f", 0.2413, 0.2445, 0.6219]], "relaxed_in": "r²SCAN", "starting_structure": "a calculated one from the Alexandria database"}, "values": {"magnetic_order": "antiferromagnetic", "kind_of_order_is_decided_in_this_method": true, "net_moment_μB_per_formula_unit": 0.0, "site_moments_μB": {"Ru": [1.42, -1.42], "O2": [0.21, -0.21], "O4": [0.18, -0.18], "O6": [0.21, -0.21]}, "list_of_orders_from_another_structure_or_filling": [{"order": "spins opposed in all of the Ru–Ru pairs at 2.50 Å, 2/3 at 5.99 Å, all at 6.44 Å, none at 6.46 Å, all at 7.26 Å and half at 7.29 Å", "energy_meV_per_magnetic_atom": -129}, {"order": "the ground state's order (spins opposed in all of the Ru–Ru pairs at 2.50 Å, 2/3 at 5.99 Å, none at 6.44 Å, half at 6.46 Å, half at 7.26 Å and 3/4 at 7.29 Å)", "energy_meV_per_magnetic_atom": -128}, {"order": "spins opposed in all of the Ru–Ru pairs at 2.50 Å, 2/3 at 5.99 Å, all at 6.44 Å, none at 6.46 Å, none at 7.26 Å and half at 7.29 Å", "energy_meV_per_magnetic_atom": -128}, {"order": "spins opposed in all of the Ru–Ru pairs at 2.50 Å, none at 5.99 Å, all at 6.44 Å, all at 6.46 Å, all at 7.26 Å and all at 7.29 Å", "energy_meV_per_magnetic_atom": -121}, {"order": "parallel spins (1.0 μB on Ru)", "energy_meV_per_magnetic_atom": 0}]}, "ground_state": {"method": "r²SCAN", "program": "dft", "energy_above_hull_meV_per_atom": 0}, "notes_on_the_results": {"notes": ["By their coarse meshes of k-points, the list's energies can be several meV off.", "Spins are opposed in all of the Ru–Ru pairs at 2.76 Å. The spins form alternating (1 1 −2) layers, 1.6 Å apart.", "This is the lowest state found from 13 collinear starts. The list's distances and energies, per Ru, are from rougher runs with fewer k-points, on the structure to which parallel spins first relaxed. With the two compared states relaxed and with the full k-points, this state lies 36 meV per Ru below parallel spins. The order that is lowest in the list has no final run to set against this one, so the pattern of the opposed spins is in doubt. The list leaves out further states, from −121 up.", "Parallel spins gain 228 meV per Ru when they are relaxed from the opposed order's symmetrised structure, with the net moment held at 12 μB in the primitive cell, instead of the 8.0 that they had reached freely. That shifts atoms by up to 0.12 Å, and the gain includes any tilts or other moves that come with it. The comparison of the orders is with that state.", "The list is from before parallel spins gained 228 meV per Ru, so its differences hold much of that gain, and aren't couplings of the spins.", "Without a U, the gap in r²SCAN of a compound with moments on an open d shell can be several times too narrow.", "The ground state leaves out spin–orbit coupling, which is strong on Ru, and can change or remove the moments, and with them the order and any gap."]}}